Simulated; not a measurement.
{"material": "amorphous SiO₂/largely crystalline HfO₂ with an oxide layer of 50% Ga and 50% Lu", "family": "dipole layers between amorphous silica and largely crystalline hafnia", "design": {"dopant": "Ga", "codopant": "Lu", "share": 50}, "added_cations_1e14_per_cm2": {"Ga": 3.63, "Lu": 3.63}, "method": "Learned potentials made this structure. NEP89 quenched the two films, and PET-MAD relaxed them, and then, with every mass set to 25 u, melted the middle of the stack at 5000 K, held it at 3200 K for 4.5 ps, cooled it to 1400 K in 9 ps and then to 100 K, and relaxed it. r²SCAN at 500 eV (PAW, Γ point, dipole correction) then relaxed it for up to 12 steps, towards 0.12 eV/Å. Atoms tagged 0 stayed where the potentials put them, and those tagged 2 moved as one body. The undoped stacks' and crystalline oxides' values were calculated beforehand in the DFT code, with the same PAW files. A threshold shift is the vacuum step of a blank, which is the same stack with a layer of HfO₂, less this stack's.", "check_against_measurements": "This method missed its check: for six elements, differences between mean shifts were 0.32 V off, where 0.25 was allowed and predicting no change gives 0.44. That supports a large change's direction, and not its size. The other quantities are unchecked. No measured shift was compared for Ga. No measured shift was compared for Lu.", "limits": "There is no silicon channel, gate metal or fixed charge, and the layer was put at the interface by hand. The potentials have no explicit long-range electrostatics. PET-MAD's energies favour large dipoles more than r²SCAN's do, so it probably exaggerates differences between layers. The slab's free faces can set its gap. The melt's height is fixed by an assumed volume for each oxide, which the added thickness mostly repeats.", "note": "This is one small glass. Its step scatters from glass to glass by 0.6 to 1.2 V, depending on the layer, so only the mean of many is a prediction. A state's shares are as the DFT code divides it among the atoms, and another division would give other shares.", "zero_of_the_shifts": "The blank only adds HfO₂ to HfO₂, which should shift nothing, yet its vacuum step lies 0.26 ± 0.05 V from that of the stack with no layer, for an unknown cause. So the zero of these shifts is unsure by about that much, and those from the blank were mostly more negative than the measured ones.", "threshold_shift_of_all_cells_V": {"mean": 0.022, "standard_error": 0.071, "cells": 127, "mean_from_the_stack_with_no_layer": 0.288}, "r2SCAN": {"vacuum_step_hafnia_less_silica_eV": -1.254, "slab_gap_eV": 3.955, "highest_filled_state_shares": {"O": 0.94, "Si": 0.0, "Hf": 0.04, "Ga": 0.01, "Lu": 0.01}, "lowest_empty_state_shares": {"O": 0.44, "Si": 0.01, "Hf": 0.51, "Ga": 0.02, "Lu": 0.02}, "threshold_shift_V": 0.255, "largest_force_left_eV_per_angstrom": 0.101, "dopants": {"Ga": {"effective_coordination_number": 4.44, "oxygen_bond_angstrom": 1.89, "share_of_its_oxygens_on_Si": 0.12, "share_of_its_oxygens_on_Hf": 0.94}, "Lu": {"effective_coordination_number": 4.98, "oxygen_bond_angstrom": 2.193, "share_of_its_oxygens_on_Si": 0.42, "share_of_its_oxygens_on_Hf": 0.58}}, "Si_O_Si_bridges": 44, "oxygens_on_one_Si": 8, "O_O_bonds": 0}, "structure_from_the_learned_potentials": {"cell_angstrom": [10.5, 10.5, 29.0], "elements": "O O Si Si Si Si O Si O O O Si O O O O O O O O Si Si Si Si O O O O O O O Si O O O O O O Si O Si O O O Si Si Si Si O O Si Si Si O O O Si O O O O O O Si Si Si O O O O O O Hf O O O Hf O Hf O O Hf Hf O Hf O O O O Hf O Hf Hf O O O O O O O O O O O O O O O O Hf O O Hf Hf O Hf O O O O Hf Hf Hf O Hf Hf Hf Hf O O O O O O Hf O O O O Hf Hf O O Hf Ga O O O O O Lu Lu O Ga O O Ga Lu O Lu O O Ga O", "tags": "01000011111001110101001001000010001001101101101111101111101100010011000011211122222122212221112211222121211111121222211212121221121122211211212111111111111111111111", "positions_angstrom": [[1.488, 1.186, 7.006], [3.632, 1.439, 9.962], [5.208, 3.607, 6.35], [2.001, 6.512, 8.571], [0.108, 1.765, 7.7], [2.524, 10.424, 6.78], [0.26, 3.613, 11.169], [8.053, 0.944, 12.132], [3.927, 0.708, 12.549], [1.571, 2.584, 17.743], [6.965, 2.188, 12.103], [10.142, 4.735, 8.0], [2.964, 9.984, 8.299], [9.569, 8.546, 10.417], [4.23, 7.742, 11.728], [7.814, 0.31, 13.624], [0.076, 7.246, 5.206], [9.212, 4.669, 16.882], [6.92, 10.474, 6.218], [6.062, 9.168, 12.754], [5.449, 0.636, 6.552], [6.545, 5.991, 6.491], [4.146, 4.61, 11.561], [3.738, 6.014, 6.215], [5.057, 3.62, 7.966], [6.626, 3.812, 9.993], [7.717, 6.801, 5.736], [5.443, 2.107, 5.873], [2.614, 6.814, 5.382], [1.752, 9.341, 5.848], [2.384, 7.066, 9.989], [5.653, 4.68, 9.029], [9.348, 0.839, 7.191], [1.266, 7.563, 7.574], [6.851, 8.095, 10.52], [9.539, 5.99, 7.18], [3.376, 6.123, 7.8], [3.042, 5.638, 12.243], [9.611, 4.716, 10.875], [9.103, 8.836, 6.321], [5.509, 8.674, 11.322], [0.146, 1.689, 9.332], [10.342, 3.314, 7.22], [7.756, 10.466, 10.876], [6.886, 3.734, 11.586], [9.23, 7.217, 6.135], [3.17, 1.625, 11.514], [5.06, 7.399, 15.402], [4.469, 5.143, 10.061], [9.194, 4.544, 9.31], [0.254, 2.009, 10.932], [4.172, 0.146, 9.177], [2.749, 7.142, 11.552], [8.31, 4.462, 11.83], [10.22, 6.154, 11.202], [1.401, 7.887, 12.093], [10.283, 7.706, 11.672], [7.96, 9.428, 8.415], [1.574, 1.35, 11.546], [4.82, 9.659, 10.248], [6.523, 4.466, 5.924], [3.907, 4.44, 5.787], [3.986, 0.092, 6.032], [8.066, 9.11, 10.02], [1.427, 7.761, 5.958], [8.323, 10.082, 6.989], [5.605, 4.469, 12.313], [3.385, 3.221, 11.778], [5.176, 6.732, 6.024], [1.083, 5.178, 8.611], [6.45, 5.825, 8.142], [5.37, 0.556, 8.172], [7.695, 1.628, 19.557], [9.681, 2.837, 18.727], [7.554, 4.337, 21.972], [9.312, 8.188, 19.695], [5.595, 5.103, 18.247], [1.927, 8.211, 19.837], [7.555, 8.118, 23.35], [0.56, 6.871, 21.769], [4.055, 4.342, 21.981], [5.805, 5.453, 22.255], [4.053, 8.12, 23.356], [9.371, 0.598, 20.151], [5.805, 0.209, 22.263], [0.555, 4.341, 21.981], [9.304, 1.572, 23.743], [4.524, 3.525, 18.995], [2.304, 1.576, 23.75], [4.054, 2.872, 23.374], [5.805, 1.574, 23.741], [0.432, 6.852, 19.588], [7.356, 7.408, 19.682], [2.262, 2.929, 20.067], [2.305, 9.269, 23.787], [2.305, 4.021, 23.794], [3.71, 6.644, 14.984], [4.428, 1.146, 17.731], [9.301, 4.017, 23.792], [0.558, 9.595, 21.971], [4.047, 1.623, 21.788], [5.862, 0.776, 20.02], [2.303, 6.826, 23.734], [5.178, 9.063, 15.486], [7.553, 1.619, 21.786], [9.365, 5.524, 20.105], [7.126, 3.473, 19.043], [5.814, 5.893, 20.123], [3.797, 6.042, 18.388], [5.042, 2.647, 16.398], [3.627, 4.176, 16.768], [4.043, 6.871, 21.77], [9.249, 9.419, 17.922], [0.557, 8.119, 23.355], [5.807, 9.265, 23.782], [2.305, 0.215, 22.268], [7.555, 9.592, 21.964], [8.768, 9.559, 15.895], [7.947, 0.668, 17.833], [4.053, 9.596, 21.971], [0.041, 3.163, 16.64], [0.554, 2.872, 23.375], [4.033, 1.726, 19.668], [9.306, 6.822, 23.723], [0.669, 1.674, 19.558], [9.305, 5.452, 22.255], [2.304, 5.459, 22.259], [3.863, 7.435, 19.745], [0.573, 0.033, 18.192], [5.808, 4.018, 23.793], [6.357, 4.262, 16.434], [2.428, 0.413, 20.01], [5.803, 6.824, 23.721], [0.556, 1.624, 21.788], [7.555, 2.87, 23.371], [2.184, 5.689, 20.205], [7.538, 5.986, 18.191], [9.303, 9.262, 23.78], [5.611, 8.453, 19.746], [10.455, 6.202, 16.336], [9.306, 0.209, 22.264], [3.642, 8.899, 18.109], [7.553, 6.865, 21.767], [2.542, 4.352, 18.62], [8.161, 0.805, 15.698], [6.383, 6.875, 14.54], [4.17, 2.68, 14.707], [0.145, 7.814, 17.533], [1.007, 4.643, 15.422], [9.45, 8.037, 12.972], [7.902, 8.471, 14.179], [5.354, 0.294, 13.951], [9.541, 1.466, 11.848], [8.651, 4.486, 18.74], [9.564, 1.919, 15.603], [0.837, 5.404, 18.06], [7.219, 5.943, 16.073], [5.575, 9.688, 17.7], [8.769, 6.769, 15.492], [3.1, 4.645, 14.789], [7.426, 8.634, 18.054], [6.349, 1.189, 15.702], [2.078, 9.61, 18.643], [5.638, 6.85, 16.869]]}, "structure_after_r2SCAN": {"cell_angstrom": [10.5, 10.5, 29.0], "elements": "O O Si Si Si Si O Si O O O Si O O O O O O O O Si Si Si Si O O O O O O O Si O O O O O O Si O Si O O O Si Si Si Si O O Si Si Si O O O Si O O O O O O Si Si Si O O O O O O Hf O O O Hf O Hf O O Hf Hf O Hf O O O O Hf O Hf Hf O O O O O O O O O O O O O O O O Hf O O Hf Hf O Hf O O O O Hf Hf Hf O Hf Hf Hf Hf O O O O O O Hf O O O O Hf Hf O O Hf Ga O O O O O Lu Lu O Ga O O Ga Lu O Lu O O Ga O", "tags": "01000011111001110101001001000010001001101101101111101111101100010011000011211122222122212221112211222121211111121222211212121221121122211211212111111111111111111111", "positions_angstrom": [[1.488, 1.186, 7.006], [3.615, 1.438, 9.936], [5.208, 3.607, 6.35], [2.001, 6.512, 8.571], [0.108, 1.765, 7.7], [2.524, 10.424, 6.78], [0.293, 3.718, 11.148], [8.043, 1.058, 12.038], [3.864, 0.878, 12.568], [1.362, 3.191, 17.619], [6.9, 2.244, 12.018], [10.142, 4.735, 8.0], [2.964, 9.984, 8.299], [9.592, 8.605, 10.42], [4.264, 7.762, 11.695], [7.804, 0.495, 13.538], [0.076, 7.246, 5.206], [9.034, 5.253, 16.782], [6.92, 10.474, 6.218], [6.062, 9.318, 12.692], [5.449, 0.636, 6.552], [6.545, 5.991, 6.491], [4.164, 4.684, 11.562], [3.738, 6.014, 6.215], [5.057, 3.62, 7.966], [6.652, 3.834, 9.966], [7.717, 6.801, 5.736], [5.443, 2.107, 5.873], [2.614, 6.814, 5.382], [1.752, 9.341, 5.848], [2.372, 7.079, 9.992], [5.653, 4.68, 9.029], [9.348, 0.839, 7.191], [1.266, 7.563, 7.574], [6.884, 8.132, 10.532], [9.539, 5.99, 7.18], [3.376, 6.123, 7.8], [3.057, 5.714, 12.273], [9.612, 4.792, 10.881], [9.103, 8.836, 6.321], [5.533, 8.706, 11.305], [0.14, 1.74, 9.323], [10.342, 3.314, 7.22], [7.784, 10.533, 10.818], [6.884, 3.806, 11.558], [9.23, 7.217, 6.135], [3.139, 1.729, 11.46], [4.975, 7.872, 15.318], [4.502, 5.214, 10.06], [9.193, 4.6, 9.32], [0.256, 2.117, 10.903], [4.172, 0.146, 9.177], [2.763, 7.204, 11.543], [8.316, 4.5, 11.833], [10.185, 6.234, 11.257], [1.42, 7.947, 12.094], [10.29, 7.794, 11.697], [7.96, 9.428, 8.415], [1.552, 1.44, 11.533], [4.828, 9.679, 10.245], [6.523, 4.466, 5.924], [3.907, 4.44, 5.787], [3.986, 0.092, 6.032], [8.088, 9.147, 10.015], [1.427, 7.761, 5.958], [8.323, 10.082, 6.989], [5.63, 4.556, 12.286], [3.37, 3.318, 11.598], [5.176, 6.732, 6.024], [1.083, 5.178, 8.611], [6.45, 5.825, 8.142], [5.37, 0.556, 8.172], [7.48, 2.22, 19.436], [9.447, 3.393, 18.581], [7.349, 4.984, 21.847], [9.114, 8.778, 19.605], [5.36, 5.621, 18.153], [1.749, 8.823, 19.713], [7.35, 8.765, 23.226], [0.354, 7.518, 21.645], [3.85, 4.989, 21.857], [5.6, 6.1, 22.13], [3.848, 8.768, 23.232], [9.156, 1.192, 20.011], [5.6, 0.856, 22.139], [0.35, 4.988, 21.856], [9.099, 2.219, 23.619], [4.282, 4.185, 19.105], [2.098, 2.224, 23.626], [3.849, 3.52, 23.25], [5.6, 2.221, 23.616], [0.256, 7.46, 19.485], [7.157, 7.983, 19.549], [2.016, 3.528, 19.955], [2.1, 9.916, 23.663], [2.099, 4.668, 23.669], [3.58, 7.243, 14.843], [4.349, 1.836, 17.586], [9.096, 4.664, 23.668], [0.352, 10.242, 21.846], [3.842, 2.27, 21.663], [5.654, 1.366, 19.903], [2.098, 7.473, 23.61], [5.155, 9.525, 15.418], [7.348, 2.266, 21.661], [9.177, 6.126, 19.988], [6.922, 4.065, 18.99], [5.587, 6.528, 19.99], [3.577, 6.646, 18.269], [4.925, 3.204, 16.109], [3.573, 4.709, 16.739], [3.838, 7.518, 21.646], [9.081, 9.985, 17.866], [0.351, 8.766, 23.231], [5.602, 9.912, 23.658], [2.1, 0.862, 22.144], [7.35, 10.239, 21.84], [8.68, 10.08, 15.835], [7.659, 1.227, 17.699], [3.848, 10.243, 21.846], [-0.182, 3.722, 16.515], [0.349, 3.519, 23.251], [3.841, 2.336, 19.536], [9.101, 7.469, 23.598], [0.469, 2.276, 19.43], [9.1, 6.1, 22.13], [2.099, 6.106, 22.135], [3.694, 8.044, 19.611], [0.379, 0.634, 18.071], [5.603, 4.666, 23.669], [6.244, 4.733, 16.359], [2.227, 1.028, 19.878], [5.598, 7.472, 23.597], [0.351, 2.271, 21.664], [7.349, 3.517, 23.247], [1.985, 6.304, 20.091], [7.34, 6.516, 18.098], [9.098, 9.909, 23.656], [5.437, 9.069, 19.611], [10.335, 6.789, 16.267], [9.101, 0.856, 22.139], [3.478, 9.551, 18.004], [7.348, 7.512, 21.642], [2.346, 4.941, 18.529], [8.012, 1.292, 15.65], [6.287, 7.275, 14.492], [3.967, 3.429, 14.484], [-0.019, 8.409, 17.468], [0.82, 5.212, 15.351], [9.487, 8.195, 12.997], [7.896, 8.818, 14.128], [5.416, 0.518, 13.799], [9.512, 1.617, 11.79], [8.464, 5.06, 18.646], [9.347, 2.476, 15.474], [0.639, 5.994, 17.975], [7.108, 6.407, 16.066], [5.439, 10.31, 17.644], [8.616, 7.329, 15.53], [2.905, 5.253, 14.739], [7.259, 9.175, 17.914], [6.223, 1.735, 15.418], [1.891, 10.215, 18.516], [5.456, 7.304, 16.786]]}, "run_times": ["melt and quench of 2 cells with the learned potential PET-MAD, 64 runs (164 atoms): 2,019 to 6,539 s each on 4 vCPUs (AMD EPYC, Intel Xeon).", "r²SCAN relaxation, 128 runs (164 atoms): 152 to 1,283 s each on 16 vCPUs (AMD EPYC, Intel Xeon).", "HSE06 single point, 3 runs (164 atoms): 629 to 732 s each on 16 vCPUs (AMD EPYC)."]}